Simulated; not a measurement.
{"fragment": "CH3NC(CH3)NCH", "formula": "C4H7N2", "face": "RhAl(110)", "about": "Part of a network of reactions for the thermal atomic layer deposition of RhAl on itself. The slab was cut from the crystal at rev-vdW-DF2's lattice (a = 2.990 Å), and is 6.4 Å thick, with its lowest 50% of atoms held and Al and Rh outermost. In rev-vdW-DF2 it had the lowest surface energy of 8 endings of 5 low-index faces that aren't polar, each in its smallest cell, at chemical potentials midway between those of the film's equilibria with its two neighbouring solids. In rev-vdW-DF2's tests of this slab with Cl, CO and an adatom, a finer k-mesh than the energies' moved an energy of adsorption by up to 0.04 eV (2.3%), a wider cell (where the site was the same) by 0.009 eV (0.5%), and more held layers by 0.06 eV (3.7%), where the percentages are of those energies' mean size.", "method": "Plane-wave PAW DFT. rev-vdW-DF2 made the structures and vibrations, from starts that learned potentials proposed, and r²SCAN+rVV10, optB88-vdW and RPBE are single points on those structures. optB88-vdW is close kin to rev-vdW-DF2, so their agreement shows little, and RPBE has no dispersion, so it binds large fragments too weakly. A star marks what is adsorbed. Each fragment is alone in its cell on a clean face, where a film that grows is crowded and rough. Energies are electronic, with no zero-point energy unless they say so. The slab is Al32Rh32, with its lowest 32 atoms held, in a cell of 1.01 nm² by 25 Å, with a dipole correction. Its k-mesh is 2×2 shifted for structures and 3×3 for energies, which are extrapolated from a Gaussian smearing of 0.2 eV. Each energy had a search for lower electronic states. rev-vdW-DF2's also tested for a magnet, and the other methods have spin only where it found one. Free molecules and solids were relaxed in rev-vdW-DF2 too, in cells and meshes of their own, and each method has one cutoff for them and the slab. Atoms count as bonded within 1.22 times the sum of their covalent radii plus 0.1 Å, and hollows of different stacking aren't told apart. Wavenumbers are with the slab held still, so by the reduced mass the stretch of a bond to one of its atoms is too low, by up to about half where that atom is much the lighter.", "search": "The learned potential PET-MAD relaxed 112 starts, which were made by docking it at random sites. It then tried 96 changes to the lowest. Another learned potential relaxed 144 more starts. DFT relaxed 5 of the proposed structures.", "known_errors": ["Against 9 binding energies of H, O and small molecules on Ru, Rh and Ir, derived from measurements, the mean absolute error was 0.33 eV (29% of the mean size) in rev-vdW-DF2, 0.49 (43%) in r²SCAN+rVV10, 0.33 (29%) in optB88-vdW and 0.29 (25%) in RPBE. In rev-vdW-DF2, all of them were too strong. RPBE's error is mostly that of NH₃ and two alkanes, which it binds too weakly or not at all. In rev-vdW-DF2, 7 differences between them of over 0.2 eV (0.61 on average) were 25% off, and 100% had the right sign. So rev-vdW-DF2 missed our pass mark (0.2 eV and 25%, with differences under 50% off and 85% right in sign). Trends between faces are barely tested. No measured case had a halogen, a precursor or a large ligand, or was on Mo or a compound.", "A random 75 early fragments were searched again, about three times as hard and from another seed. In rev-vdW-DF2 that found a state over 0.1 eV lower (3% of a mean formation energy) in 6 of them, by at most 0.8 eV. The larger ones among them had had about 50 to 65 starts on PET-MAD, where later ones have 112."], "first_starts_that_became_something_else_on_PET-MAD": {"CH3CNCH3* + HCN*": 1, "cyclo[C(CH3)N(CH3)CHN]*": 1, "CH3NC(CH3)NC* + H*": 1}, "formation_energy_eV": {"reaction": "4 CH4(g) + 2 NH3(g) → CH3NC(CH3)NCH* + 7.5 H2(g)", "rev-vdW-DF2": 4.16, "r²SCAN+rVV10": 4.73, "optB88-vdW": 4.09, "RPBE": 6.16, "range": "2.07 eV, 43% of their mean size (0.64 eV without RPBE)", "signs": "agree"}, "in_rev-vdW-DF2": {"bonded": "C to 2 Rh; N to 1 Al and 1 Rh; N to 1 Al", "bonds_to_the_slab_Å": {"C1–Rh(s)": [2.04, 2.26], "N3–Al(s)": [2.03], "N3–Rh(s)": [2.2], "N9–Al(s)": [2.03]}, "own_bonds_Å": {"C1–N3": 1.38, "N3–C4": 1.39, "C4–C5": 1.49, "C4–N9": 1.3, "N9–C10": 1.46}, "bader_charge_e": -0.97, "bader_charges_e": {"C1": 0.15, "N3": -1.36, "C4": 1.0, "C5": 0.02, "N9": -1.32, "C10": 0.32}, "work_function_eV": {"clean": 5.05, "with_it": 3.58}, "d_band_centre_of_the_bonded_atoms_when_clean_eV": -1.61, "largest_move_of_a_slab_atom_Å": 0.18, "poses_and_their_eV_above_it_on_the_structures_mesh": [["C to 2 Rh; N to 1 Al and 1 Rh; N to 1 Al", 0.0], ["C to 1 Al and 2 Rh; N to 1 Al; N to 1 Rh", 0.13], ["C to 1 Al and 1 Rh; N to 1 Al and 1 Rh; N to 1 Rh", 0.16], ["C to 1 Al and 1 Rh; N to 1 Al and 1 Rh; N to 1 Al", 0.22]], "structure_Å": "C1 0.00 0.00 1.50; H2 -0.59 0.33 2.37; N3 0.42 -1.32 1.54; C4 0.25 -2.25 2.56; C5 0.47 -1.80 3.96; H6 0.23 -2.57 4.69; H7 1.52 -1.49 4.08; H8 -0.15 -0.91 4.16; N9 0.05 -3.47 2.16; C10 0.07 -4.59 3.11; H11 -0.83 -4.57 3.75; H12 0.07 -5.53 2.53; H13 0.97 -4.58 3.73; Rh(s) -1.04 -1.21 -0.11; Rh(s) 0.66 1.08 -0.09; Al(s) 1.72 -1.43 -0.01; Al(s) -0.12 -3.83 0.17"}, "run_times": ["a search for a fragment's poses with the learned potential PET-MAD (77 atoms): 522 s on 16 vCPUs (AMD EPYC).", "relaxations with a learned potential, and not DFT (77 atoms): 22 s on one shared H100.", "rev-vdW-DF2 relaxation of a slab, 6 runs (64 to 77 atoms): 21 to 1,114 s each on 16 vCPUs (AMD EPYC, Intel Xeon).", "rev-vdW-DF2 single point on a slab, with a search for lower electronic states, 3 runs (64 to 77 atoms): 12 to 218 s each on 16 vCPUs (AMD EPYC).", "r²SCAN+rVV10 single point on a slab, with a search for lower electronic states, 2 runs (64 to 77 atoms): 72 to 109 s each on 16 vCPUs (AMD EPYC).", "optB88-vdW single point on a slab, with a search for lower electronic states, 2 runs (64 to 77 atoms): 21 to 33 s each on 16 vCPUs (AMD EPYC).", "RPBE single point on a slab, with a search for lower electronic states, 2 runs (64 to 77 atoms): 18 to 28 s each on 16 vCPUs (AMD EPYC).", "rev-vdW-DF2 force constants of an adsorbate by finite differences in the DFT code, 3 runs (77 atoms): 218 to 269 s each on 16 vCPUs (AMD EPYC)."]}